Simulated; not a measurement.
{"material": "amorphous Ho₀.₉Ge₀.₁O₁.₅₅ on monolayer WSe₂", "family": "amorphous insulators on monolayer channels", "design": {"channel": "WSe2", "host": "Ho", "guest": "Ge", "share": 0.1, "nitrogen": 0}, "what": "one periodic stack of amorphous Ho₀.₉Ge₀.₁O₁.₅₅ and monolayer WSe₂, with two interfaces", "formula": "Ho42W12Ge5H8O77Se24", "method": "A stack is periodic, with one perfect trigonal prismatic sheet of 12 formula units between the two faces of a film of the insulator. The film was melted and quenched alone by the learned potential PET-MAD, with every mass set to 25 u, and four hydrogens on each face, which extra anions balance (two H₂O in an oxide). Restraints kept it within 21 Å, the anions apart, and each hydrogen on an anion near its face. That potential, with D3's dispersion, laid the sheet on the film and set the stack's height. Then r²SCAN+rVV10 relaxed its atoms for up to about eight steps at Γ, and r²SCAN at one other k-point lined up the sheet and the film's middle by the potentials at their atoms. The insulator's edges are medians over 6 cells of the glass alone, which PET-MAD quenched and r²SCAN relaxed. They are from PBE0 with 1/ε∞ of exact exchange, in one snapshot of PET-MAD's zero-point and 300 K vibrations. The sheet is cut from the 2H crystal, as r²SCAN+rVV10 relaxes that. Its edges are the free sheet's in HSE06, each moved as spin–orbit coupling moves r²SCAN's. The code is our DFT code, but for the crystal, the spin–orbit shifts and the glass's ε∞, which are VASP's.", "check_against_measurements": {"summary": "This method failed its check, against 20 barriers for holes by photoemission on MoS₂ and WS₂ of one or more layers. A change of insulator was 1.31 eV off (root mean square), where 0.5 was allowed and predicting no change gives 1.28. The values were 1.0 eV off, and the worst, one each of TiO₂ and ZnO, 2.5 eV. Three changes of channel on silica were 0.95 eV off, against 0.57. Six conduction edges by internal photoemission were from 0.4 eV too low to 1.4 eV too high. These figures are from before hydrogen was tethered to the anions in the melt. The channel's gap, which the barrier for electrons subtracts, is unchecked, as are the density, the permittivity and the bonds.", "properties": {}}, "known_limit": "Where our DFT code holds a lanthanide's 4f shell in the core, it uses pslibrary's PAW files with an added f projector. That projector was set by agreement with VASP, so a repeat in VASP isn't wholly independent.", "caveats": ["The barriers rest on the dipoles of the film's faces, which the potential and the assumed amount of hydrogen set, and the standard errors leave that out. The potential feels no long-range field, and nothing keeps a film unpolarised. So a stack's barriers are for the film's middle, between faces whose own can differ by 2 eV. An insulator that is grown on a sheet may meet it quite differently, and its screening of the sheet's gap isn't included.", "A stack has a gap if r²SCAN gives it over 0.3 eV at its one k-point. The others are averaged in, and the mean is unsound if they are the majority.", "The learned potential treated Ho as Y. DFT has Ho with its 4f shell in the core, so the edges leave out any 4f levels.", "By our own rule, a cell is partly crystallised if its cations' strongest Bragg peak is over half a perfect crystal's. Glassy ones have 0.15 to 0.4 of it, and some lie between.", "The hybrid's gaps of these glasses can miss those of real films by about 2 eV either way. Silica's is 9.9 eV against a measured 8.9 (Afanas'ev and Stesmans, 2000).", "The quick quench leaves defects in some films, such as molecules of water, or silicon with under four anions."], "this_stack": {"electron_barrier_ev": 2.636, "hole_barrier_ev": 1.173, "r2scan_gap_at_one_k_point_ev": 1.782}, "mean_of_all_stacks": {"electron_barrier_ev": 2.484, "hole_barrier_ev": 1.325, "percent_with_a_gap": 100.0}, "partly_crystallised": false, "strongest_bragg_peak_of_the_cations": 0.321, "closest_pair_across_without_hydrogen": {"atoms": "Se–O", "angstrom": 2.87}, "hydrogens_on_no_anion": 0, "quench_ps": 14.4, "structure_from_learned_potential": {"lattice_angstrom": [[11.424, 0.0, 0.0], [-5.712, 9.894, 0.0], [0.0, 0.0, 25.077]], "sites_fractional": [["W", 0.1638, 0.6829, 0.0592], ["Se", 0.8311, 0.3487, 0.9947], ["Se", 0.8293, 0.3487, 0.1266], ["W", 0.3296, 0.0133, 0.0602], ["Se", 0.9965, 0.6816, 0.9927], ["Se", 0.9975, 0.6821, 0.126], ["W", 0.1628, 0.1823, 0.0609], ["Se", 0.8298, 0.8488, 0.9936], ["Se", 0.8299, 0.8475, 0.1266], ["W", 0.3311, 0.516, 0.0604], ["Se", 0.9947, 0.1803, 0.9949], ["Se", 0.9956, 0.1821, 0.127], ["W", 0.4959, 0.8478, 0.0602], ["Se", 0.1638, 0.5136, 0.9936], ["Se", 0.1629, 0.5172, 0.1253], ["W", 0.4981, 0.3474, 0.061], ["Se", 0.1627, 0.0159, 0.9943], ["Se", 0.1623, 0.0146, 0.1259], ["W", 0.6635, 0.6822, 0.0597], ["Se", 0.3328, 0.3489, 0.9961], ["Se", 0.3311, 0.3479, 0.1267], ["W", 0.8283, 0.0137, 0.0609], ["Se", 0.4965, 0.6814, 0.9934], ["Se", 0.4972, 0.6821, 0.1264], ["W", 0.6624, 0.1803, 0.0608], ["Se", 0.3308, 0.8484, 0.9931], ["Se", 0.3293, 0.8475, 0.1265], ["W", 0.8309, 0.5162, 0.0599], ["Se", 0.4955, 0.1804, 0.9947], ["Se", 0.4957, 0.1793, 0.1272], ["W", 0.9954, 0.8472, 0.0597], ["Se", 0.6633, 0.5141, 0.9937], ["Se", 0.6635, 0.5156, 0.1255], ["W", 0.9966, 0.3485, 0.0605], ["Se", 0.663, 0.0142, 0.9941], ["Se", 0.6618, 0.0138, 0.127], ["Ho", 0.763, 0.5593, 0.6287], ["Ho", 0.4591, 0.5673, 0.4256], ["O", 0.9105, 0.6704, 0.4412], ["Ge", 0.4016, 0.5349, 0.6509], ["Ho", 0.4798, 0.0573, 0.84], ["O", 0.21, 0.4073, 0.2329], ["O", 0.5956, 0.0918, 0.5209], ["Ho", 0.66, 0.2011, 0.6012], ["O", 0.7764, 0.5843, 0.5361], ["Ho", 0.3019, 0.9721, 0.5321], ["O", 0.4994, 0.7368, 0.4901], ["Ho", 0.2394, 0.3247, 0.5333], ["Ho", 0.4995, 0.7517, 0.7784], ["Ge", 0.9472, 0.6741, 0.5108], ["O", 0.383, 0.5328, 0.7212], ["Ho", 0.591, 0.3848, 0.5104], ["O", 0.8792, 0.3348, 0.5866], ["O", 0.0016, 0.0605, 0.8402], ["O", 0.7184, 0.3659, 0.6753], ["O", 0.0587, 0.8452, 0.5269], ["O", 0.6355, 0.8753, 0.5847], ["O", 0.9072, 0.0779, 0.3346], ["O", 0.3231, 0.6419, 0.4021], ["Ho", 0.9987, 0.0341, 0.7505], ["Ho", 0.9944, 0.2645, 0.2599], ["O", 0.2301, 0.1548, 0.7802], ["O", 0.6638, 0.7116, 0.39], ["O", 0.3227, 0.3728, 0.6214], ["O", 0.2209, 0.3989, 0.8035], ["O", 0.7894, 0.5802, 0.2433], ["O", 0.7787, 0.1981, 0.2591], ["Ho", 0.0462, 0.7897, 0.6874], ["O", 0.987, 0.4305, 0.8163], ["O", 0.2568, 0.9428, 0.8643], ["O", 0.5905, 0.9764, 0.4076], ["Ho", 0.6695, 0.9616, 0.4891], ["O", 0.485, 0.494, 0.505], ["O", 0.1664, 0.8844, 0.2466], ["Ho", 0.0262, 0.2143, 0.4056], ["Ho", 0.8794, 0.8372, 0.4172], ["O", 0.1801, 0.273, 0.8997], ["O", 0.2791, 0.783, 0.5681], ["O", 0.1414, 0.3307, 0.3288], ["O", 0.5699, 0.338, 0.592], ["Ho", 0.1901, 0.0926, 0.8684], ["Ho", 0.4115, 0.4098, 0.7866], ["O", 0.1721, 0.4714, 0.5326], ["Ho", 0.861, 0.465, 0.4033], ["O", 0.2033, 0.1177, 0.3194], ["Ho", 0.7316, 0.356, 0.2804], ["O", 0.2848, 0.6781, 0.8134], ["O", 0.1232, 0.6848, 0.7336], ["O", 0.4842, 0.9539, 0.3011], ["O", 0.5756, 0.61, 0.633], ["O", 0.3384, 0.6358, 0.628], ["O", 0.9351, 0.1877, 0.7554], ["Ho", 0.9452, 0.3377, 0.507], ["O", 0.0268, 0.5777, 0.514], ["O", 0.2223, 0.1149, 0.5615], ["O", 0.7403, 0.3517, 0.4683], ["O", 0.6637, 0.4556, 0.7763], ["O", 0.0167, 0.1929, 0.5564], ["O", 0.9479, 0.0238, 0.6586], ["O", 0.1664, 0.7263, 0.3397], ["O", 0.8537, 0.1523, 0.458], ["O", 0.4224, 0.2526, 0.8514], ["Ho", 0.0016, 0.693, 0.2898], ["Ho", 0.6395, 0.7011, 0.5447], ["O", 0.0258, 0.8566, 0.7706], ["O", 0.4919, 0.2675, 0.2697], ["O", 0.2356, 0.3169, 0.4446], ["Ho", 0.1449, 0.5022, 0.7474], ["O", 0.6648, 0.2392, 0.8841], ["Ho", 0.7372, 0.84, 0.6634], ["Ho", 0.3691, 0.8544, 0.3787], ["Ho", 0.1519, 0.5245, 0.3467], ["O", 0.3906, 0.0669, 0.3744], ["Ho", 0.6553, 0.6052, 0.3184], ["Ge", 0.0223, 0.0248, 0.3044], ["O", 0.9407, 0.8507, 0.322], ["O", 0.4333, 0.0498, 0.6133], ["O", 0.3703, 0.99, 0.7631], ["O", 0.0223, 0.0875, 0.2412], ["Ho", 0.3378, 0.3481, 0.2865], ["Ho", 0.1194, 0.7584, 0.815], ["O", 0.7301, 0.1081, 0.6602], ["O", 0.5501, 0.8504, 0.7013], ["Ho", 0.6912, 0.0606, 0.3283], ["Ho", 0.461, 0.863, 0.6239], ["Ho", 0.9799, 0.9766, 0.5616], ["Ho", 0.9504, 0.2202, 0.6402], ["Ho", 0.7844, 0.6982, 0.7848], ["O", 0.8193, 0.6928, 0.7001], ["Ho", 0.1111, 0.5619, 0.6032], ["O", 0.205, 0.0274, 0.6832], ["Ho", 0.3665, 0.0551, 0.2876], ["O", 0.7093, 0.2553, 0.3596], ["O", 0.975, 0.4707, 0.2909], ["Ho", 0.0291, 0.2647, 0.838], ["Ho", 0.2804, 0.6792, 0.4928], ["Ho", 0.2764, 0.1573, 0.4106], ["O", 0.6548, 0.2169, 0.7763], ["O", 0.8276, 0.7868, 0.5988], ["O", 0.9009, 0.6348, 0.8396], ["O", 0.4481, 0.2549, 0.7186], ["O", 0.9796, 0.6398, 0.6259], ["O", 0.4237, 0.1921, 0.4753], ["O", 0.0235, 0.4197, 0.4145], ["O", 0.0858, 0.4218, 0.6691], ["Ho", 0.8024, 0.4198, 0.8336], ["Ho", 0.7124, 0.0593, 0.7454], ["Ge", 0.6276, 0.3211, 0.7326], ["O", 0.4978, 0.5588, 0.2565], ["O", 0.5761, 0.949, 0.8154], ["O", 0.5631, 0.6165, 0.8101], ["Ge", 0.3053, 0.0855, 0.7402], ["O", 0.3144, 0.8726, 0.4608], ["Ho", 0.5758, 0.1529, 0.4338], ["O", 0.7981, 0.5424, 0.3386], ["O", 0.4628, 0.4433, 0.3563], ["O", 0.0607, 0.0379, 0.42], ["O", 0.8098, 0.8734, 0.4955], ["Ho", 0.363, 0.1989, 0.6269], ["O", 0.7725, 0.8846, 0.7548], ["H", 0.493, 0.5994, 0.2236], ["H", 0.1363, 0.919, 0.2178], ["H", 0.2447, 0.4607, 0.2012], ["H", 0.7676, 0.5896, 0.207], ["H", 0.2739, 0.6154, 0.8415], ["H", 0.4881, 0.2956, 0.8794], ["H", 0.6716, 0.2345, 0.9222], ["H", 0.2588, 0.3611, 0.9004]]}, "structure_after_r2scan": {"lattice_angstrom": [[11.424, 0.0, 0.0], [-5.712, 9.894, 0.0], [0.0, 0.0, 25.077]], "sites_fractional": [["W", 0.1767, 0.7232, 0.0653], ["Se", 0.8441, 0.3893, 0.9988], ["Se", 0.8415, 0.3888, 0.1321], ["W", 0.3427, 0.0545, 0.0649], ["Se", 0.0105, 0.7231, 0.9983], ["Se", 0.0095, 0.7221, 0.1321], ["W", 0.1764, 0.2225, 0.0654], ["Se", 0.8437, 0.89, 0.9984], ["Se", 0.8425, 0.888, 0.1323], ["W", 0.3438, 0.5555, 0.0653], ["Se", 0.0081, 0.2219, 0.9995], ["Se", 0.0087, 0.2214, 0.1322], ["W", 0.5092, 0.8889, 0.0651], ["Se", 0.176, 0.555, 0.999], ["Se", 0.1771, 0.5568, 0.1318], ["W", 0.5108, 0.3884, 0.064], ["Se", 0.1758, 0.0557, 0.9985], ["Se", 0.1768, 0.0557, 0.1319], ["W", 0.6768, 0.7232, 0.0645], ["Se", 0.3434, 0.3892, 0.9988], ["Se", 0.3464, 0.3884, 0.131], ["W", 0.8417, 0.0547, 0.0658], ["Se", 0.5092, 0.7223, 0.9983], ["Se", 0.5105, 0.7226, 0.1318], ["W", 0.6762, 0.2213, 0.0651], ["Se", 0.3428, 0.8883, 0.9981], ["Se", 0.3434, 0.8894, 0.1322], ["W", 0.8438, 0.5563, 0.0648], ["Se", 0.5089, 0.2205, 0.9981], ["Se", 0.5096, 0.2218, 0.1315], ["W", 0.0094, 0.8887, 0.0654], ["Se", 0.6777, 0.5564, 0.9976], ["Se", 0.6754, 0.5556, 0.1303], ["W", 0.0091, 0.3887, 0.066], ["Se", 0.6763, 0.0546, 0.9985], ["Se", 0.6749, 0.055, 0.1323], ["Ho", 0.7418, 0.5409, 0.6256], ["Ho", 0.4475, 0.5458, 0.4273], ["O", 0.9269, 0.7028, 0.4558], ["Ge", 0.3953, 0.525, 0.6468], ["Ho", 0.4746, 0.0494, 0.8314], ["O", 0.2098, 0.3813, 0.2279], ["O", 0.632, 0.1108, 0.5177], ["Ho", 0.6579, 0.1933, 0.5984], ["O", 0.762, 0.5715, 0.536], ["Ho", 0.2882, 0.9577, 0.5307], ["O", 0.4943, 0.7222, 0.4882], ["Ho", 0.2307, 0.3173, 0.5335], ["Ho", 0.4943, 0.7411, 0.7729], ["Ge", 0.9451, 0.6723, 0.5274], ["O", 0.3752, 0.5262, 0.717], ["Ho", 0.5865, 0.3741, 0.5066], ["O", 0.8774, 0.3298, 0.5863], ["O", 0.9978, 0.0505, 0.8299], ["O", 0.718, 0.3574, 0.6714], ["O", 0.063, 0.8437, 0.5421], ["O", 0.6243, 0.8621, 0.5814], ["O", 0.9084, 0.0619, 0.3353], ["O", 0.3214, 0.6304, 0.4017], ["Ho", 0.992, 0.0218, 0.7421], ["Ho", 0.9982, 0.2478, 0.2618], ["O", 0.2228, 0.1449, 0.7711], ["O", 0.6563, 0.655, 0.3941], ["O", 0.3174, 0.3609, 0.62], ["O", 0.219, 0.3909, 0.7987], ["O", 0.7849, 0.5551, 0.253], ["O", 0.7845, 0.1762, 0.258], ["Ho", 0.034, 0.7796, 0.6756], ["O", 0.9804, 0.4146, 0.8068], ["O", 0.2522, 0.9361, 0.8555], ["O", 0.5815, 0.9578, 0.4072], ["Ho", 0.6638, 0.9508, 0.4877], ["O", 0.4735, 0.4775, 0.5064], ["O", 0.1817, 0.8786, 0.257], ["Ho", 0.0226, 0.1988, 0.4067], ["Ho", 0.8731, 0.8307, 0.4168], ["O", 0.1642, 0.2504, 0.8967], ["O", 0.2685, 0.7691, 0.5666], ["O", 0.1392, 0.3163, 0.3311], ["O", 0.5664, 0.3278, 0.5888], ["Ho", 0.1874, 0.0861, 0.8574], ["Ho", 0.4085, 0.4034, 0.7796], ["O", 0.1595, 0.4608, 0.5314], ["Ho", 0.9096, 0.5198, 0.4215], ["O", 0.211, 0.11, 0.3218], ["Ho", 0.7647, 0.3457, 0.2857], ["O", 0.2781, 0.671, 0.8036], ["O", 0.1132, 0.6733, 0.7208], ["O", 0.4727, 0.9346, 0.3023], ["O", 0.5702, 0.6003, 0.6297], ["O", 0.3329, 0.6248, 0.6219], ["O", 0.9315, 0.1772, 0.7465], ["Ho", 0.9285, 0.3136, 0.5057], ["O", 0.0134, 0.5668, 0.51], ["O", 0.2173, 0.1138, 0.5569], ["O", 0.7414, 0.3574, 0.4599], ["O", 0.6599, 0.4449, 0.7706], ["O", 0.0061, 0.1859, 0.5545], ["O", 0.9405, 0.0121, 0.6516], ["O", 0.1283, 0.6897, 0.3577], ["O", 0.8461, 0.1335, 0.4543], ["O", 0.4157, 0.245, 0.8426], ["Ho", 0.0009, 0.6849, 0.2957], ["Ho", 0.635, 0.6902, 0.5411], ["O", 0.0223, 0.8475, 0.7596], ["O", 0.5044, 0.2847, 0.28], ["O", 0.2261, 0.3084, 0.4472], ["Ho", 0.1414, 0.4945, 0.7411], ["O", 0.6588, 0.2371, 0.8783], ["Ho", 0.7287, 0.831, 0.6577], ["Ho", 0.359, 0.8423, 0.3806], ["Ho", 0.1438, 0.5053, 0.352], ["O", 0.3892, 0.0551, 0.3774], ["Ho", 0.6308, 0.5206, 0.3292], ["Ge", 0.0293, 0.014, 0.3084], ["O", 0.9512, 0.8411, 0.3256], ["O", 0.4295, 0.0391, 0.6048], ["O", 0.3634, 0.9804, 0.7559], ["O", 0.0372, 0.0772, 0.2441], ["Ho", 0.3239, 0.3283, 0.2912], ["Ho", 0.1179, 0.7547, 0.8028], ["O", 0.7234, 0.0961, 0.6569], ["O", 0.5439, 0.84, 0.6971], ["Ho", 0.6823, 0.0333, 0.3263], ["Ho", 0.4525, 0.8511, 0.621], ["Ho", 0.9724, 0.9732, 0.5599], ["Ho", 0.9431, 0.2114, 0.6388], ["Ho", 0.7814, 0.6883, 0.7775], ["O", 0.8135, 0.68, 0.694], ["Ho", 0.1016, 0.5463, 0.5992], ["O", 0.2008, 0.0154, 0.6743], ["Ho", 0.3846, 0.0636, 0.2934], ["O", 0.6908, 0.2134, 0.3527], ["O", 0.9913, 0.4518, 0.2845], ["Ho", 0.0278, 0.2541, 0.8292], ["Ho", 0.2801, 0.6678, 0.493], ["Ho", 0.2868, 0.1639, 0.4116], ["O", 0.6467, 0.2027, 0.7707], ["O", 0.8203, 0.7775, 0.5946], ["O", 0.903, 0.6262, 0.829], ["O", 0.4438, 0.245, 0.7118], ["O", 0.9619, 0.6289, 0.6104], ["O", 0.4281, 0.179, 0.4749], ["O", 0.0189, 0.4058, 0.418], ["O", 0.0851, 0.4118, 0.6643], ["Ho", 0.8006, 0.4111, 0.8254], ["Ho", 0.7075, 0.0461, 0.7407], ["Ge", 0.6219, 0.3093, 0.7274], ["O", 0.486, 0.5489, 0.2789], ["O", 0.5678, 0.9378, 0.8096], ["O", 0.5613, 0.6072, 0.8023], ["Ge", 0.2985, 0.075, 0.7318], ["O", 0.3124, 0.859, 0.4625], ["Ho", 0.5871, 0.1499, 0.4303], ["O", 0.822, 0.5255, 0.347], ["O", 0.4319, 0.3834, 0.3694], ["O", 0.0636, 0.0307, 0.4189], ["O", 0.8042, 0.8676, 0.4939], ["Ho", 0.3601, 0.19, 0.6204], ["O", 0.7681, 0.8752, 0.7481], ["H", 0.4962, 0.6021, 0.2478], ["H", 0.1439, 0.9209, 0.2347], ["H", 0.2424, 0.475, 0.2199], ["H", 0.7556, 0.5645, 0.218], ["H", 0.2651, 0.6085, 0.8322], ["H", 0.4837, 0.2872, 0.87], ["H", 0.6684, 0.2303, 0.9161], ["H", 0.2422, 0.3361, 0.9052]]}, "definitions": "The barrier for holes is the channel's valence edge less the insulator's, and that for electrons is the insulator's conduction edge less the channel's. By our own rule, the glass's valence edge passes over one filled level for every 20 anions, which in oxides usually puts it 0.2 to 0.7 eV under the highest, and with nitrogen can put it further. Its conduction edge passes over up to as many empty levels that are spread over fewer than ten atoms.", "run_times": ["r²SCAN and HSE06 on the channel in our DFT code, 2 runs (3 to 12 atoms): 24 to 45 s each on 16 vCPUs (AMD EPYC, Intel Xeon).", "melt, quench and vibrations of the glass with PET-MAD, 6 runs (102 atoms): 1,863 to 2,447 s each on 4 vCPUs (AMD EPYC).", "r²SCAN relaxation of the glass in our DFT code, 6 runs (102 atoms): 233 to 535 s each on 16 vCPUs (AMD EPYC, Intel Xeon).", "levels of the glass in our DFT code, once with HSE06 and twice with dielectric-dependent PBE0, 6 runs (102 atoms): 219 to 376 s each on 16 vCPUs (AMD EPYC).", "melt and quench of the film with PET-MAD, 16 runs (132 atoms): 800 to 4,768 s each on 4 vCPUs (AMD EPYC, Intel Xeon).", "relaxation of the sheet on the film with PET-MAD and D3, 16 runs (168 atoms): 391 to 791 s each on 4 vCPUs (AMD EPYC).", "r²SCAN+rVV10 relaxation of the stack in our DFT code, 16 runs (168 atoms): 92 to 549 s each on 16 vCPUs (AMD EPYC, Intel Xeon)."]}